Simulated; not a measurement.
{"formula": "FeRh6Zn", "space_group": "P4/mmm", "property": "orbital make-up of the electronic states", "method": {"name": "r²SCAN, with Löwdin's projections of the states", "program": "our DFT code", "known_error": "In our tests on 61 crystals, our DFT code and VASP agreed within 0.05 eV on a centre and 1 point on a share nine times in ten, but another choice of orbitals often changes a share by 10 to 60% of itself, and typically moves a centre by 0.1 eV, or by 0.3 for an early metal's d and 0.7 for a metal's p."}, "notes": ["Our DFT code projects the states on free atoms' orbitals, made orthogonal by Löwdin's method, and our own script averages over energy, so counts and shares are approximate.", "A shell's centre is the mean energy of the middle 80% of its filled states, over all its element's atoms, and its marks are the means around their 10% and 90% points. Its count includes its share of the bonds, so a formally empty shell has one too.", "In our tests against measurement (in arXiv:1505.05245 and arXiv:2007.11150), r²SCAN put the d states of Zn and Cd 1.6 to 3.2 eV too high.", "Energies are from the Fermi level, and states are counted down to −12 eV, or −17 for Zn 3d. A shell may have gaps between its marks, so its centre is a mean and needn't be a level. Weight in a distant band can pull a mark far out, and the centre too.", "Densities of states are of both spins, and are converged to about 5%, except beside narrow peaks and in dips. Those at the Fermi level are averaged over about 0.1 eV, so beside a steep edge they take in its tail.", "The rest of the states lies in shells that aren't named, such as most elements' outer s, or in no orbital, as between the atoms. Most metals' empty p shells aren't projected on, so their neighbours' counts and shares take in part of that weight.", "The remaining notes are on the crystal's structure and ground state.", "r²SCAN puts the magnetic metals Cr, Fe and Co too low in energy beside many of their compounds, so one that has been made can seem unstable, most of all where that element is among its competing phases.", "r²SCAN can give a metal moments that are too large, or that the real one lacks, and can choose the wrong order."], "values": {"filled_shells": {"Fe 3d": {"electrons_per_atom": 6.4, "centre_eV": -3.57, "lower_mark_eV": -5.3, "upper_mark_eV": -1.0}, "Rh 4d": {"electrons_per_atom": 8.3, "centre_eV": -2.7, "lower_mark_eV": -5.1, "upper_mark_eV": -0.6}, "Zn 3d": {"electrons_per_atom": 10.0, "centre_eV": -7.08, "lower_mark_eV": -7.2, "upper_mark_eV": -6.2}}, "states_at_the_fermi_level_per_eV_per_atom": 0.93, "mean_states_per_eV_per_atom_in_ranges_from_the_fermi_level": {"−1.5 to 0 eV": 1.45, "−0.3 to 0 eV": 1.15, "0 to 0.3 eV": 0.82, "0 to 1.5 eV": 0.88}, "shares_at_the_fermi_level_percent": {"Rh 4d": 82, "Fe 3d": 6, "the rest": 11}, "states_at_the_fermi_level_per_eV_per_atom_of_its_element": {"Fe 3d": 0.47, "Rh 4d": 1.02, "Zn 3d": 0.024}}, "structure": {"cell": {"a": 3.784, "c": 7.576}, "sites": [["Fe", "1a", 0, 0, 0], ["Rh", "1c", 0.5, 0.5, 0], ["Rh", "1d", 0.5, 0.5, 0.5], ["Rh", "4i", 0, 0.5, 0.2467], ["Zn", "1b", 0, 0, 0.5]], "relaxed_in": "r²SCAN", "starting_structure": "a calculated one from the Alexandria database"}, "ground_state": {"method": "r²SCAN", "program": "our DFT code", "energy_above_hull_meV_per_atom": 74, "magnetic_order": "antiferromagnetic"}, "notes_on_the_results": {"notes": ["Within 1.5 eV of the Fermi level the density of states, per eV and atom and averaged over about 0.1 eV, is highest (1.96) at −0.70 eV. It stays above half of that from −1.83 to −0.03 eV, which reaches beyond those 1.5 eV. Within 1.5 eV of the Fermi level it is lowest (0.63) at +0.50 eV."]}, "run_times": {"this_property": ["Our DFT code, r²SCAN single point with density of states (16 atoms, 243 k-points, 1,445-point k-mesh for the density of states, spin-polarised): 67 s on 16 vCPUs (AMD EPYC)."]}}